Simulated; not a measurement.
{"formula": "PdRhO2", "space_group": "R-3m", "property": "electric field gradients and quadrupole couplings", "method": {"name": "r²SCAN", "program": "dft", "known_error": "In our tests on 74 crystals, 83 quadrupole couplings of various elements lay typically 10% from the measured ones, and within 25% four times in five, though small ones can be far off."}, "notes": ["The gradients are for atoms at rest. Vzz is the tensor's principal value of largest size. A coupling is the size of eQVzz/h, for the isotope's tabulated quadrupole moment Q (Stone, IAEA, INDC(NDS)-0833, 2021)."], "caution": "Some of these results are doubtful; see the notes after them.", "structure": {"cell": {"a": 3.036, "c": 18.087}, "sites": [["Pd", "3a", 0, 0, 0], ["Rh", "3b", 0, 0, 0.5], ["O", "6c", 0, 0, 0.1104]], "relaxed_in": "r²SCAN", "starting_structure": "a calculated one from the Materials Cloud three-dimensional crystals database, as copied in the data set Massive Atomic Diversity"}, "values": {"sites": {"Pd": {"Vzz_1e21_V_per_m2": null}, "Rh": {"Vzz_1e21_V_per_m2": 1.89, "asymmetry": 0.0}, "O": {"Vzz_1e21_V_per_m2": 2.2, "asymmetry": 0.0, "Vzz_axis": "along c (towards a neighbouring Pd)", "isotope": "17O", "quadrupole_coupling_size_MHz": 1.36, "highest_NQR_line_MHz": 0.409}}}, "ground_state": {"method": "r²SCAN", "program": "dft", "energy_above_hull_meV_per_atom": 0, "magnetic_order": "none"}, "notes_on_the_results": {"notes": ["In 10²¹ V/m², Vzz comes out as +3.58 (asymmetry 0.00) at Pd. That isn't given as a value, since it's what is left of large parts that cancel, on which our codes have disagreed.", "By Löwdin's projections, O's p orbital along the axis of Vzz holds 1.61 electrons, and the two across it 1.65 each on average. These counts move charge from anions to cations, so they compare only between sites with like neighbours, and to about 0.03 electron. So small an imbalance says little about the gradient.", "At Rh, a coarser mesh of k-points may change the gradient by up to a quarter, or by 0.04 × 10²¹ V/m² where it is small."]}, "run_times": {"this_property": ["r²SCAN single point with electric field gradients, 2 runs (4 atoms): 4 s (10,584 k-points) and 9 s (25,600 k-points) on 16 vCPUs (AMD EPYC).", "r²SCAN single point (4 atoms, 5,324 k-points): 8 s on 4 vCPUs (AMD EPYC).", "Together these used 4.0 vCPU-minutes."]}}